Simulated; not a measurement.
{"molecule": "CoCp(SMe2)", "what": "The cross section and rate for the ionisation of (cyclopentadienyl)(dimethyl sulfide)cobalt by electrons, with its polarisability, in the gas", "formula": "C7H11CoS", "ligands": {"Cp": "cyclopentadienyl", "SMe2": "dimethyl sulfide"}, "about": "Each species is calculated as one molecule in vacuum, in its lowest form found. Molecules are chosen to fill series, and some have never been made.", "series": ["The ions of MCp(SMe2), in the gas", "The ions of CoCpL (L neutral), in the gas"], "method": {"structure": "The lowest form found of the neutral, a triplet, from starts that the learned potential OrbMol-v2 proposed. It was relaxed in ωB97X-D3(BJ), in PySCF.", "cross_section": "The binary-encounter-Bethe (BEB) model of Kim and Rudd (Phys. Rev. A 50, 3954), a formula with no fitted constant, on the binding and kinetic energies of Hartree–Fock orbitals from PySCF 2.15.1. Those are in def2-TZVP. The level with the largest share (38%) of the orbital that ωB97X-D3(BJ)'s ion lacks is moved to ωB97M-V's vertical ionisation energy, as is any that lies above that, and the others keep Hartree–Fock's energies, which are often too deep. The rates depend strongly on those levels, so they're rougher than the peak. It's the total over all the ions that a collision gives, but leaves out excitation followed by autoionisation. Orbitals of like energies are listed together. Atoms beyond Ne have that basis uncontracted, and SBKJC core potentials, after Huo and Kim (Chem. Phys. Lett. 319, 576). Ionisation from those cores is left out.", "on_G₀W₀'s_levels": "The same sum, on ωB97X-D3(BJ)'s orbitals in that basis, with their binding energies from PySCF's G₀W₀ (density-fitted, by analytic continuation), and with no level moved. Each estimates a band of the photoelectron spectrum, without spin–orbit coupling, though beyond about 20 eV a real band often breaks up into satellites. Levels that DFT puts deeper than 40 eV only keep DFT's energies, and are marked so. A level's make-up is Löwdin's, in the free atoms' orbitals. Each spin has levels of its own, which only roughly stand for the ion's multiplets.", "dipole_and_polarisability": "ωB97M-V without its VV10 term, in PySCF, with all electrons in x2c-TZVPPall and diffuse functions. The polarisability is the electronic part alone, from the dipole in small static fields."}, "checks_against_measurements": ["On 1 measured peak cross section of a transition metal's compound, BEB on Hartree–Fock's levels is off by 0.30 Å² (2.0%), but that is too few to judge. BEB on G₀W₀'s levels is off by 9.7%.", "The rates, and the cross sections away from the peak, aren't checked.", "On 23 measured first photoelectron bands of transition metals' compounds (mostly closed shells), G₀W₀ is off by a mean of 0.25 eV (2.6%) and at most 0.7 eV, which passes the limit of 5% that was set beforehand. Their deeper levels aren't checked.", "On 16 measured polarisabilities (of hydrides, halides, three metallocenes and OsO4), ωB97M-V is off by a mean of 0.31 Å³ (3.6%), which passes the limit of 6% that was set beforehand, as do its trends. It had no case like this one, so this counts as unchecked."], "vertical_ionisation_energy_eV": {"ωB97M-V": 5.93, "PBE0-D3(BJ)": 5.84, "r²SCAN-D4": 6.04, "B2GP-PLYP-D3(BJ)": 6.33}, "Hartree–Fock_orbitals_[binding_eV,kinetic_eV,electrons]": [[7.0, 45.8, 1], [7.3, 47.6, 1], [7.4, 72.7, 1], [7.9, 48.9, 1], [9.3, 132.9, 1], [9.4, 174.1, 1, "moved to the ionisation energy"], [9.8, 173.4, 1], [10.1, 47.4, 1], [10.7, 26.4, 1], [11.4, 155.4, 1], [11.8, 185.9, 2], [12.7, 115.7, 1], [13.1, 29.3, 1], [13.1, 133.0, 1], [13.4, 36.9, 2], [13.4, 56.6, 1], [13.5, 44.2, 1], [13.5, 50.9, 1], [13.9, 29.1, 1], [14.0, 39.8, 1], [14.2, 33.4, 4], [14.8, 84.1, 2], [15.9, 27.3, 2], [16.3, 27.0, 2], [17.1, 24.4, 4], [18.4, 28.0, 2], [19.3, 35.8, 4], [22.8, 25.7, 2], [25.2, 41.4, 4], [26.4, 34.0, 2], [29.8, 22.1, 2], [30.9, 38.1, 2], [73.7, 113.1, 3], [80.4, 114.7, 3], [117.2, 59.7, 1], [122.8, 60.3, 1], [305.3, 435.9, 14]], "BEB_cross_section_Å²": {"8 eV": 0.344, "10 eV": 1.25, "12 eV": 2.33, "15 eV": 4.34, "20 eV": 8.79, "30 eV": 15.8, "50 eV": 22.0, "70 eV": 23.6, "100 eV": 23.3, "200 eV": 19.1, "500 eV": 11.6, "1000 eV": 7.18}, "its_peak": {"eV": 79, "Å²": 23.7}, "BEB_rate_coefficient_for_Maxwellian_electrons_m³_per_s": {"kT = 2 eV": {"value": 1.5e-15, "with_the_methods'_highest_and_lowest_ionisation_energies": [1.4e-15, 1.5e-15]}, "kT = 3 eV": {"value": 7.6e-15, "with_the_methods'_highest_and_lowest_ionisation_energies": [7.4e-15, 7.6e-15]}, "kT = 5 eV": {"value": 3.7e-14, "with_the_methods'_highest_and_lowest_ionisation_energies": [3.7e-14, 3.7e-14]}, "kT = 10 eV": {"value": 1.7e-13, "with_the_methods'_highest_and_lowest_ionisation_energies": [1.7e-13, 1.7e-13]}}, "on_G₀W₀'s_levels": {"G₀W₀_levels_[binding_eV,kinetic_eV,electrons,make-up]": [[5.9, 151.4, 1, "72% Co 3d, 23% C 2p"], [6.2, 170.7, 1, "83% Co 3d"], [6.7, 82.9, 2, "68% C 2p, 24% Co 3d"], [6.8, 174.5, 1, "84% Co 3d"], [7.7, 181.6, 2, "86% Co 3d"], [7.9, 182.7, 1, "85% Co 3d"], [8.1, 61.1, 1, "77% C 2p, 21% Co 3d"], [8.2, 69.0, 1, "72% C 2p, 26% Co 3d"], [9.1, 92.9, 1, "37% Co 3d, 30% S 3p"], [9.4, 146.4, 1, "65% Co 3d, 28% C 2p"], [10.0, 26.7, 1, "78% S 3p"], [10.2, 99.3, 1, "42% Co 3d, 33% S 3p"], [12.3, 30.0, 1, "40% C 2p, 37% S 3p"], [12.3, 36.5, 5, "69% C 2p"], [12.8, 28.4, 1, "75% C 2p"], [13.0, 34.6, 3, "70% C 2p, 20% H 1s"], [13.0, 43.7, 2, "66% C 2p, 24% H 1s"], [13.4, 30.6, 2, "56% C 2p, 22% H 1s"], [14.9, 27.7, 2, "60% C 2p, 36% H 1s"], [15.2, 26.8, 2, "54% C 2p, 25% H 1s"], [15.9, 24.1, 4, "55% C 2p, 28% H 1s"], [16.7, 27.5, 2, "56% C 2p, 30% H 1s"], [17.2, 36.5, 4, "48% C 2p, 25% C 2s"], [20.3, 26.8, 2, "30% S 3s, 24% H 1s"], [21.6, 42.2, 4, "55% C 2s, 30% C 2p"], [23.3, 34.9, 2, "53% C 2s, 35% H 1s"], [25.7, 22.1, 2, "37% S 3s, 32% C 2s"], [26.1, 38.3, 2, "62% C 2s, 24% C 2p"], [65.1, 113.4, 3, "100% Co 3p", "DFT's"], [67.9, 114.5, 3, "100% Co 3p", "DFT's"], [103.2, 59.7, 1, "98% Co 3s", "DFT's"], [105.8, 60.1, 1, "98% Co 3s", "DFT's"], [279.4, 435.5, 14, "99% C 1s", "DFT's"]], "BEB_cross_section_Å²": {"8 eV": 0.522, "10 eV": 1.65, "12 eV": 2.96, "15 eV": 5.8, "20 eV": 11.3, "30 eV": 19.5, "50 eV": 26.3, "70 eV": 27.8, "100 eV": 27.3, "200 eV": 22.3, "500 eV": 13.6, "1000 eV": 8.37}, "its_peak": {"eV": 76, "Å²": 27.9}, "BEB_rate_coefficient_for_Maxwellian_electrons_m³_per_s": {"kT = 2 eV": 2e-15, "kT = 3 eV": 1e-14, "kT = 5 eV": 4.8e-14, "kT = 10 eV": 2.1e-13}, "agreement": "Its first level, at 5.95 eV, is within 1% of ωB97M-V's vertical ionisation energy without its spin–orbit shift. Its peak is 18% above that on Hartree–Fock's levels, and its rate at kT = 3 eV is 32% above theirs."}, "in_ωB97M-V": {"dipole_moment_D": 4.31, "mean_polarisability_Å³": 19.4}, "atoms_in_ωB97X-D3(BJ)_Å": "Co 0.000 0.000 0.000; C 1.436 -0.073 1.606; C 0.823 1.210 1.659; C 1.088 1.875 0.423; C 1.862 1.004 -0.391; C 2.084 -0.210 0.338; H 1.430 -0.818 2.403; H 0.271 1.620 2.506; H 0.769 2.883 0.154; H 2.248 1.234 -1.385; H 2.690 -1.056 0.014; C -2.520 0.718 -1.976; S -2.191 0.206 -0.283; C -2.611 1.724 0.577; H -2.261 -0.125 -2.630; H -1.896 1.584 -2.239; H -3.585 0.959 -2.101; H -3.670 1.972 0.415; H -1.960 2.541 0.238; H -2.430 1.545 1.645", "run_times": ["ωB97X-D3(BJ) relaxations of a neutral species, with its vibrations, and its single points in four functionals and with spin–orbit coupling, and its ions at that structure, its Hartree–Fock orbitals and its dipole in small fields, in PySCF (20 atoms): 2,187 s on 8 vCPUs (AMD EPYC).", "ωB97X-D3(BJ) single points of a neutral and its cation, with the neutral's Hartree–Fock orbitals and G0W0 levels, in PySCF (20 atoms): 522 s on 8 vCPUs (AMD EPYC)."]}